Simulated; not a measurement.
{"formula": "Zr3ZnN", "space_group": "Cmcm", "property": "vacancy", "of": {"defect": "N vacancy", "charge": 0}, "method": {"name": "r²SCAN supercell, relaxed in a fixed cell", "program": "dft", "known_error": "In 25 pure metals the vacancy's energy was 0.3 eV from the measured one on average and up to 1.1 eV off; no alloy or metallic compound was checked, and of magnetic compounds only two oxides, whose O vacancies were 0.3 and 0.9 eV too high."}, "notes": ["It is in a supercell of 60 atoms that repeats every 10.1 Å.", "In the compound the chemical potential of N is at most its element's, and wherever it is lower, the vacancy costs less by as much."], "values": {"formation_energy_with_its_atom_put_in_its_element_eV": 4.97, "the_same_with_no_atom_moved_eV": 5.1, "element_as": "N₂ molecules", "change_of_net_moment_muB": 0.0}, "structure": {"cell": {"a": 3.352, "b": 11.491, "c": 8.885}, "sites": [["Zr", "4c", 0, 0.0499, 0.25], ["Zr", "8f", 0, 0.374, 0.0489], ["Zn", "4c", 0, 0.7442, 0.25], ["N", "4a", 0, 0, 0]], "relaxed_in": "r²SCAN", "starting_structure": "a calculated one from the Materials Project"}, "ground_state": {"method": "r²SCAN", "program": "dft", "energy_above_hull_meV_per_atom": 0, "magnetic_order": "none"}, "notes_on_the_results": {"notes": ["Relaxing moves the nearest atoms: 6 Zr by 0.05 Å outwards on average.", "A learned potential (PET-OMat) gave DFT its first guess, and found no other low minimum by pushing the atoms around this vacancy."]}, "run_times": {"this_property": ["The learned potential PET-OMat, relaxations of a supercell with a vacancy (59 atoms, 1 defect position): 25 s on 16 vCPUs (AMD EPYC).", "r²SCAN relaxation in a fixed cell, 2 runs (16 k-points): 74 s (60 atoms, 5 steps) and 1.8 min (59 atoms, 4 steps) on 4 vCPUs (Intel Xeon).", "r²SCAN single point, 5 runs: from 4 s (10 atoms, 96 k-points) to 3.8 min (59 atoms, 16 k-points, spin-polarised) on 4 vCPUs, summing to 8.4 min.", "r²SCAN single point (59 atoms, 144 k-points): 91 s on 16 vCPUs (Intel Xeon 6975P-C).", "Together these used 76 vCPU-minutes.", "Its runs, timed or not, include those on the perfect crystal, but not any shared ones behind its element's energy."]}}